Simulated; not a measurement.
{"formula": "MgCdTe2", "space_group": "I-42d", "property": "point defect", "of": {"defect": "V on Mg's site"}, "method": {"name": "HSE06 supercell at one k-point, with the atoms held where r²SCAN+rVV10 left them after a search in PBEsol, and corrected for its size", "program": "VASP 6.6.1, with our DFT code for the band gap and the permittivities, and pydefect 0.10.1 for the correction", "known_error": "Twelve levels of V to Ni in five semiconductors, none an oxide or halide, lay 0.2 eV too near the valence band on average and up to 0.75."}, "notes": ["Charges from +3 to −3 were calculated, in a supercell of 48 atoms whose images lie 12.1 Å apart. There, at one mean-value k-point, away from Γ, VASP relaxed 34 defect structures with PBEsol, and then, with r²SCAN+rVV10, the best at each charge that the defect held. A relaxation stops, often at its first step in the second functional, once it is predicted to gain under 4 meV more in the first or 8 meV in the second, and that gain is counted. One that runs out of steps may have up to 50 meV left. The size correction (after Kumagai and Oba) uses a static permittivity of 8.6 to 8.7 by axis.", "Where V has a partly filled d or f shell, its levels are less sure, since its structures and spins are r²SCAN's, and a hybrid too can misplace such a shell.", "Only the nearest neighbours are listed, so longer bonds may be left out.", "The remaining notes are on the crystal's structure and ground state.", "The gap in r²SCAN+rVV10 is typically 20 to 30% too narrow, by our tests.", "With spin–orbit coupling a gap in r²SCAN+rVV10 is usually too narrow, so it needn't be nearer the real one than the gap without."], "caution": "Some of these results are doubtful; see the notes after them.", "structure": {"cell": {"a": 6.471, "c": 12.977}, "sites": [["Mg", "4a", 0, 0, 0], ["Cd", "4b", 0, 0, 0.5], ["Te", "8d", 0.2441, 0.25, 0.125]], "relaxed_in": "r²SCAN+rVV10", "starting_structure": "a calculated one from the Materials Project"}, "values": {"host_band_gap_eV": 2.45, "stable_charges": [1, 0], "transition_levels": [{"charges": "+1/0", "above_valence_band_eV": 0.89, "below_conduction_band_eV": 1.56}]}, "ground_state": {"method": "r²SCAN+rVV10", "program": "our DFT code", "energy_above_hull_meV_per_atom": 3, "magnetic_order": "none"}, "notes_on_the_results": {"notes": ["VASP then ran HSE06 on four of the defect's structures and on the perfect cell, with the atoms held. Those are the states that were stable in r²SCAN or might become so, and the hybrid hasn't tested any other charge. The valence-band top is the perfect cell's highest level, moved by r²SCAN's step from its k-point to the true top, and the gap of 2.5 eV is HSE06's by our DFT code. These values leave out spin–orbit coupling, which narrows the ground state's gap by 0.26 eV.", "As the Fermi level rises through the gap, the defect's charge goes from +1 to 0. (+1/0) lies 0.89 eV above the valence-band top and 1.56 eV below the conduction-band bottom. No negative state was found to be stable in the gap (though the crossing (0/−1) lies only 0.26 eV inside the conduction band).", "Counting from the valence-band top, the study from r²SCAN+rVV10's energies, in the same gap, has (+1/0) at 1.13 eV.", "At a charge of +1, with two unpaired electrons and 89% of the atoms' spin on one V, it has 4 Te at 2.68 Å, where Mg had 4 Te at 2.78 Å. At a charge of 0, with three unpaired electrons and 95% of the atoms' spin on one V, it has 4 Te at 2.75 Å, where Mg had 4 Te at 2.78 Å.", "HSE06 often makes so wide a gap too narrow, by a few tenths of an eV or, in the widest, by over 2 eV, so levels may lie further from one edge or both than is given, and one just inside the true gap may be missed."]}, "run_times": {"this_property": ["Our DFT code, r²SCAN single point, 2 runs (8 atoms): 8 s (32 k-points) and 11 s (147 k-points) on 4 vCPUs (AMD EPYC).", "Our DFT code, r²SCAN single point with band energies, 3 runs (8 atoms): from 6 s (32 k-points, bands at 3 k-points) to 11 s (32 k-points, bands at 39 k-points) on 4 vCPUs (AMD EPYC), summing to 27 s.", "Our DFT code, HSE06 single point (8 atoms, 32 k-points): 25 s on 16 vCPUs (AMD EPYC).", "Our DFT code, r²SCAN DFPT Γ-point phonons, permittivity and Born charges with their ground state (8 atoms, 75 k-points, further k-points of its own for the field's response): 50 s on 16 vCPUs (AMD EPYC).", "pydefect, finite-size charge corrections, 39 runs: 2 to 3 s each on 4 vCPUs, summing to 81 s.", "Its runs, timed or not, include those on the perfect crystal, and the semilocal search for the defect's structures."]}}